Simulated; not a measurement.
{"formula": "Ti6CBr12", "space_group": "P-1", "property": "effective masses", "method": {"name": "r²SCAN+U+rVV10 without spin–orbit coupling or phonons, as the bare bands' conductivity masses, averaged over each edge's carriers at 300 K", "program": "The DFT code and BoltzTraP2 26.3.1"}, "notes": ["A carrier's mass is the harmonic mean over directions.", "The distance to the next band is the least at one k-point, among the states within 0.1 eV of the edge.", "The moments are held in their order, which a real crystal may have lost at 300 K. Another order, even of nearly the same energy, can halve or double a heavy mass.", "Values are capped at 50 mₑ. A heavier mass is only rough, and the interpolation's noise can make it far too light.", "These masses can depend strongly on the U, and with the same U two codes differed by a quarter in one of our tests. Real carriers in such a crystal may hop as small polarons, which are left out.", "Coordinates of k are in the reciprocal axes of the conventional cell.", "The remaining notes are on the crystal's structure and ground state.", "A non-collinear magnetic order, of which none was calculated, may be lower.", "In our tests on five chlorides and bromides, the gap in r²SCAN with a U was up to 1.5 eV too narrow.", "r²SCAN+U+rVV10 can choose the wrong magnetic order, or give one to a crystal that really has none.", "A U can give moments to a compound with one d electron that really has none, as it does the metal SrVO₃, and VO₂, whose ions really pair.", "With a U, an order of the d orbitals can distort a crystal far more than it really does."], "caution": "Some of these results are doubtful; see the notes after them.", "structure": {"cell": {"a": 8.209, "b": 8.254, "c": 8.261, "alpha": 107.43, "beta": 107.51, "gamma": 106.74}, "sites": [["Ti", "2i", 0.0284, 0.0913, 0.2823], ["Ti", "2i", 0.1007, 0.2875, 0.033], ["Ti", "2i", 0.3046, 0.0408, 0.1015], ["C", "1a", 0, 0, 0], ["Br", "2i", 0.0793, 0.2282, 0.6949], ["Br", "2i", 0.1432, 0.4431, 0.3692], ["Br", "2i", 0.2213, 0.6951, 0.0776], ["Br", "2i", 0.3136, 0.9228, 0.7737], ["Br", "2i", 0.373, 0.1467, 0.4474], ["Br", "2i", 0.4486, 0.3779, 0.1456]], "relaxed_in": "r²SCAN+U+rVV10 (U = 1.4 eV on Ti)", "starting_structure": "a guess, made by putting other elements into another crystal's structure, and relaxing or resizing it with learned potentials"}, "values": {"electron_mass_mₑ": 35, "electron_masses_by_direction_mₑ": {"at 6° from a": 17, "at 6° from the normal to the ac plane": "over 50", "at 15° from c": "over 50"}, "electron_density_of_states_mass_mₑ": 17, "effective_density_of_conduction_states_at_300_K_per_cm3": 1.8e+21, "conduction_bottom_at": "zone-boundary point k = (0, 0.5, 0)", "distance_to_the_next_conduction_band_of_its_spin_eV": 0.05, "hole_mass_mₑ": 29, "hole_masses_by_direction_mₑ": {"at 9° from b": 13, "at 11° from the normal to the bc plane": "over 50", "at 18° from the normal to the ab plane": "over 50"}, "hole_density_of_states_mass_mₑ": 14, "effective_density_of_valence_states_at_300_K_per_cm3": 1.3e+21, "valence_top_at": "zone-boundary point k = (0, 0.5, −0.5)", "distance_to_the_next_valence_band_of_its_spin_eV": 0.38}, "ground_state": {"method": "r²SCAN+U+rVV10", "program": "dft", "energy_above_hull_meV_per_atom": 116, "magnetic_order": "antiferromagnetic"}, "notes_on_the_results": {"notes": ["The conduction band comes within 0.02 eV of its bottom at a point near k = (0.03, −0.45, 0.26) too.", "Electrons, whose edge lies at the zone-boundary point k = (0, 0.5, 0): 16.7 mₑ at 6° from a, 69 at 6° from the normal to the ac plane and 89 at 15° from c, with a harmonic mean of 35.0. Their band comes within 0.02 eV of that edge at a point near k = (0.03, −0.45, 0.26), where the gap counts as direct. Their density-of-states mass, with all bands and valleys, is 17.4 mₑ. At the edge's own wavevector, the next band of its spin lies 0.11 eV higher. Among the states within 0.1 eV of the edge, that vertical distance falls to about 0.05 eV.", "The valence band comes within 0.02 eV of its top at a point near k = (0.03, −0.45, 0.26) too.", "Holes, whose edge lies at the zone-boundary point k = (0, 0.5, −0.5): 12.7 mₑ at 9° from b, 58 at 11° from the normal to the bc plane and 160 at 18° from the normal to the ab plane, with a harmonic mean of 29.3. Their band comes within 0.02 eV of that edge at a point near k = (0.03, −0.45, 0.26), where the gap counts as direct. Their density-of-states mass, with all bands and valleys, is 13.8 mₑ. At the edge's own wavevector, the next band of its spin lies 0.57 eV lower. Among the states within 0.1 eV of the edge, that vertical distance falls to about 0.38 eV.", "HSE06 puts the conduction bottom at zone-boundary point k = (0, 0, 0.5), so the electrons' masses may differ from these.", "HSE06 puts the valence top at zone-boundary point k = (0.5, 0.5, −0.5), so the holes' masses may differ from these.", "The remaining notes are on the crystal's structure and ground state.", "The crystal's relaxation began in space group R-3 with 19 atoms in the primitive cell, and didn't keep that symmetry."], "on_the_method": {"known_error": "We have no test on magnets or on bands as narrow as its electrons' and holes', whose masses depend strongly on the functional and the U, and whose real carriers often hop as small polarons."}}, "run_times": {"this_property": ["r²SCAN+U+rVV10 single point with band energies, 5 runs (19 atoms, 96 k-points, spin-polarised): from 39 s (bands at 1 k-point) to 7.7 min (bands at 320 k-points) on 16 vCPUs (Intel Xeon), summing to 20 min.", "BoltzTraP2, band interpolation and Boltzmann transport (19 atoms, 14 bands, 181 irreducible k-points): 5 s on 4 vCPUs (Intel Xeon).", "Together these used 5.2 vCPU-hours."]}}